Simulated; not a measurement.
{"formula": "Sc3RhGaAl2Si2", "space_group": "Amm2", "property": "relaxed structure and formation energy", "method": {"name": "r²SCAN", "program": "dft", "known_error": "On alloys and other crystals with few anions or none in our tests, it missed measured formation enthalpies by 0.05 eV per atom and volumes by 1.5% on average. Its competing phases and elements may have used any of our builds. Put on one zero, their energies agreed within 0.13 meV per atom in nine of ten, but about one magnetic run in fifty ended in another state."}, "notes": ["A learned potential took the relaxation's first steps, and DFT finished it. No distortion of lower symmetry was looked for, except any that an order of spins or orbitals brings, so the crystal may be unstable against one.", "The hull is built from a list of measured and predicted phases of these elements, in the same method. Most of those were relaxed by a learned potential and then loosely by DFT, which in a few left the potential's cell as it was.", "In our tests the cohesive energies of 22 transition metals missed by 0.4 eV per atom on average, and a compound carries its elements' errors in proportion.", "The states at the Fermi level are averaged over about 0.1 eV.", "A label such as Sc1 counts that element's sites, in the structure's order.", "Our list of phases has no other structure of this formula, so none was compared."], "values": {"formation_energy_eV_per_atom": -0.882, "energy_above_hull_meV_per_atom": 0, "cohesive_energy_eV_per_atom": 4.98, "band_gap_eV": 0.0, "states_at_fermi_level_per_eV_per_atom": 0.3, "unenhanced_sommerfeld_coefficient_mJ_per_K2_per_mol_of_atoms": 0.71, "density_g_per_cm3": 4.57, "volume_Å3_per_atom": 16.88, "magnetic_order": "none", "dimensions_of_bonding": 3, "is_polar": true, "nearest_neighbours_Å": {"Ga–Si": 2.54, "Al–Si": 2.55, "Rh–Al": 2.55, "Sc–Rh": 2.74}, "neighbours": {"Sc1": "1 Rh at 2.74 Å, 4 Si at 2.83 Å, 2 Ga at 3.00 Å, 4 Al at 3.13 Å and 4 Sc (2 at 3.41 and 2 at 3.42 Å)", "Sc2": "1 Rh at 2.76 Å, 4 Si (2 at 2.82 and 2 at 2.83 Å), 4 Al (2 at 3.03 and 2 at 3.14 Å), 2 Ga at 3.13 Å and 4 Sc (1 at 3.41, 1 at 3.42 and 2 at 3.43 Å)", "Rh": "4 Al at 2.55 Å, 2 Ga at 2.61 Å and 3 Sc (1 at 2.74 and 2 at 2.76 Å)", "Ga": "2 Si at 2.54 Å, 2 Rh at 2.61 Å, 2 Al at 2.77 Å and 6 Sc (2 at 3.00 and 4 at 3.13 Å)", "Al": "2 Si at 2.55 and 2.56 Å, 2 Rh at 2.55 Å, 1 Al at 2.71 Å, 1 Ga at 2.77 Å and 6 Sc (2 at 3.03, 2 at 3.13 and 2 at 3.14 Å)", "Si": "1 Ga at 2.54 Å, 2 Al at 2.55 and 2.56 Å and 6 Sc (2 at 2.82 and 4 at 2.83 Å)"}, "shortest_distances_of_other_pairs_Å": {"Si–Si": 3.79}, "lowest_mixture_of_other_formulas": [{"formula": "Sc3RhAl3Si2", "space_group": "P-62m", "share_of_atoms": 0.5, "formation_energy_eV_per_atom": -0.902, "structure_is_from": "OQMD"}, {"formula": "ScSi", "space_group": "Cmcm", "share_of_atoms": 0.222, "formation_energy_eV_per_atom": -0.87, "structure_is_from": "the Materials Project"}, {"formula": "ScGa2", "space_group": "Imma", "share_of_atoms": 0.167, "formation_energy_eV_per_atom": -0.624, "structure_is_from": "the Materials Project"}, {"formula": "RhAl", "space_group": "Pm-3m", "share_of_atoms": 0.111, "formation_energy_eV_per_atom": -1.167, "structure_is_from": "the Materials Project"}], "energy_above_that_mixture_meV_per_atom": -4}, "structure": {"cell": {"a": 4.052, "b": 11.366, "c": 6.596}, "sites": [["Sc", "2a", 0, 0, 0], ["Sc", "4d", 0, 0.2088, 0.3715], ["Rh", "2a", 0, 0, 0.5852], ["Ga", "2b", 0.5, 0, 0.3356], ["Al", "4e", 0.5, 0.1191, 0.7013], ["Si", "4e", 0.5, 0.1677, 0.0803]], "relaxed_in": "r²SCAN", "before_relaxation": {"source": "a calculated one from the Open Quantum Materials Database", "space_group": "Amm2", "cell": {"a": 4.053, "b": 11.42, "c": 6.634}, "sites": [["Sc", "2a", 0, 0, 0], ["Sc", "4d", 0, 0.2088, 0.3708], ["Rh", "2a", 0, 0, 0.5855], ["Ga", "2b", 0.5, 0, 0.3338], ["Al", "4e", 0.5, 0.1197, 0.7019], ["Si", "4e", 0.5, 0.1679, 0.0796]]}}, "notes_on_the_results": {"notes": ["The formation energy is relative to hcp Sc (ferromagnetic in r²SCAN, unlike the real metal; the moments lower that metal by about 40 meV per Sc atom), fcc Rh, α-Ga, fcc Al and diamond Si.", "No lower state came from starting with parallel spins."]}, "run_times": {"relaxation_and_ground_state": ["The learned potential PET-MAD, first guess at the structure, which DFT may not use (9 atoms): 9 s on 4 vCPUs (AMD EPYC).", "r²SCAN single point, 5 runs (9 atoms): from 9 s (224 k-points, light settings) to 22 s (224 k-points, spin-polarised, light settings) on 4 vCPUs (AMD EPYC), summing to 87 s.", "r²SCAN relaxation, 2 runs (9 atoms): 15 s (240 k-points, 5 steps) and 17 s (576 k-points, 4 steps) on 16 vCPUs (AMD EPYC).", "r²SCAN single point with band energies (9 atoms, 300 k-points, bands at 247 k-points): 13 s on 16 vCPUs (AMD EPYC).", "Together these used 18 vCPU-minutes."]}}